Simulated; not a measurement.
{"formula": "ScCuGa", "space_group": "Pnma", "property": "orbital make-up of the electronic states", "method": {"name": "r²SCAN, with Löwdin's projections of the states", "program": "our DFT code", "known_error": "In our tests on 61 crystals, our DFT code and VASP agreed within 0.05 eV on a centre and 1 point on a share nine times in ten, but another choice of orbitals often changes a share by 10 to 60% of itself, and typically moves a centre by 0.1 eV, or by 0.3 for an early metal's d and 0.7 for a metal's p."}, "notes": ["Our DFT code projects the states on free atoms' orbitals, made orthogonal by Löwdin's method, and our own script averages over energy, so counts and shares are approximate.", "A shell's centre is the mean energy of the middle 80% of its filled states, over all its element's atoms, and its marks are the means around their 10% and 90% points. Its count includes its share of the bonds, so a formally empty shell has one too.", "Energies are from the Fermi level, and states are counted down to −12 eV, or −17 for Sc 3d, Ga 4s and Ga 4p. A shell may have gaps between its marks, so its centre is a mean and needn't be a level. Weight in a distant band can pull a mark far out, and the centre too.", "Densities of states are of both spins, and are converged to about 5%, except beside narrow peaks and in dips. Those at the Fermi level are averaged over about 0.1 eV, so beside a steep edge they take in its tail.", "The rest of the states lies in shells that aren't named, such as most elements' outer s, or in no orbital, as between the atoms. Most metals' empty p shells aren't projected on, so their neighbours' counts and shares take in part of that weight.", "The d shell of Sc is wide enough to take in part of the neighbours' states, so its weight in the filled states and at the Fermi level can be too high."], "structure": {"cell": {"a": 6.505, "b": 4.185, "c": 7.21}, "sites": [["Sc", "4c", 0.0044, 0.25, 0.2172], ["Cu", "4c", 0.2946, 0.25, 0.9172], ["Ga", "4c", 0.2061, 0.25, 0.5867]], "relaxed_in": "r²SCAN", "starting_structure": "a calculated one from the Alexandria database"}, "values": {"filled_shells": {"Sc 3d": {"electrons_per_atom": 1.8, "centre_eV": -1.94, "lower_mark_eV": -5.7, "upper_mark_eV": -0.3}, "Cu 3d": {"electrons_per_atom": 9.6, "centre_eV": -3.45, "lower_mark_eV": -4.1, "upper_mark_eV": -2.7}, "Ga 4s": {"electrons_per_atom": 1.3, "centre_eV": -6.69, "lower_mark_eV": -8.5, "upper_mark_eV": -2.5}, "Ga 4p": {"electrons_per_atom": 2.9, "centre_eV": -2.45, "lower_mark_eV": -5.4, "upper_mark_eV": -0.5}}, "states_at_the_fermi_level_per_eV_per_atom": 0.42, "mean_states_per_eV_per_atom_in_ranges_from_the_fermi_level": {"−1.5 to 0 eV": 0.59, "−0.3 to 0 eV": 0.49, "0 to 0.3 eV": 0.41, "0 to 1.5 eV": 0.54}, "shares_at_the_fermi_level_percent": {"Sc 3d": 53, "Ga 4p": 31, "Cu 3d": 8, "Ga 4s": 1, "the rest": 7}, "states_at_the_fermi_level_per_eV_per_atom_of_its_element": {"Sc 3d": 0.66, "Cu 3d": 0.11, "Ga 4s": 0.014, "Ga 4p": 0.38}}, "ground_state": {"method": "r²SCAN", "program": "our DFT code", "energy_above_hull_meV_per_atom": 0, "magnetic_order": "none"}, "notes_on_the_results": {"notes": ["Within 1.5 eV of the Fermi level the density of states, per eV and atom and averaged over about 0.1 eV, is highest (0.91) at +0.50 eV. It stays above half of that from +0.23 to +1.08 eV. Within 1.5 eV of the Fermi level it is lowest (0.39) at +0.10 eV."]}, "run_times": {"this_property": ["Our DFT code, r²SCAN single point with density of states (12 atoms, 270 k-points, 1,440-point k-mesh for the density of states): 19 s on 16 vCPUs (AMD EPYC)."]}}